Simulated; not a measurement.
{"fragment": "AlH2(acac)", "formula": "AlC5H9O2", "abbreviations": {"acac": "acetylacetonate, C5H7O2"}, "face": "Cu(111)", "about": "Part of a network of reactions for the thermal atomic layer deposition of Cu on itself. The slab was cut from the crystal at rev-vdW-DF2's lattice (a = 3.608 Å), and is 6.2 Å thick, with its lowest 50% of atoms held. In rev-vdW-DF2's tests of this slab with Cl, CO and an adatom, a finer k-mesh than the energies' moved an energy of adsorption by up to 0.02 eV (1.4%), a wider cell (where the site was the same) by 0.03 eV (2.2%), and more held layers by 0.04 eV (3.0%), where the percentages are of those energies' mean size.", "method": "Plane-wave PAW DFT. rev-vdW-DF2 made the structures and vibrations, from starts that learned potentials proposed, and r²SCAN+rVV10, optB88-vdW and RPBE are single points on those structures. optB88-vdW is close kin to rev-vdW-DF2, so their agreement shows little, and RPBE has no dispersion, so it binds large fragments too weakly. A star marks what is adsorbed. Each fragment is alone in its cell on a clean face, where a film that grows is crowded and rough. Energies are electronic, with no zero-point energy unless they say so. The slab is Cu64, with its lowest 32 atoms held, in a cell of 0.90 nm² by 25 Å, with a dipole correction. Its k-mesh is 2×2 shifted for structures and 4×4 shifted for energies, which are extrapolated from a Gaussian smearing of 0.2 eV. Each energy had a search for lower electronic states. rev-vdW-DF2's also tested for a magnet, and the other methods have spin only where it found one. Free molecules and solids were relaxed in rev-vdW-DF2 too, in cells and meshes of their own, and each method has one cutoff for them and the slab. Atoms count as bonded within 1.22 times the sum of their covalent radii plus 0.1 Å, and hollows of different stacking aren't told apart. Wavenumbers are with the slab held still, so by the reduced mass the stretch of a bond to one of its atoms is too low, by up to about half where that atom is much the lighter.", "search": "The learned potential PET-MAD relaxed 112 starts, which were made by docking it at random sites. It then tried 96 changes to the lowest. Another learned potential relaxed 144 more starts. DFT relaxed 5 of the proposed structures.", "known_errors": ["Against 9 binding energies of H, O and small molecules on Ru, Rh and Ir, derived from measurements, the mean absolute error was 0.33 eV (29% of the mean size) in rev-vdW-DF2, 0.49 (43%) in r²SCAN+rVV10, 0.33 (29%) in optB88-vdW and 0.29 (25%) in RPBE. In rev-vdW-DF2, all of them were too strong. RPBE's error is mostly that of NH₃ and two alkanes, which it binds too weakly or not at all. In rev-vdW-DF2, 7 differences between them of over 0.2 eV (0.61 on average) were 25% off, and 100% had the right sign. So rev-vdW-DF2 missed our pass mark (0.2 eV and 25%, with differences under 50% off and 85% right in sign). Trends between faces are barely tested. No measured case had a halogen, a precursor or a large ligand, or was on Mo or a compound.", "In all 26 whole reactions that were checked against tabulated enthalpies (of metal halides, carbonyls and RuO₄), all four methods put the way from the gaseous precursor to the film too far uphill, by a mean 1.6 to 1.9 eV a molecule (47% to 57% of the mean size). Their spread doesn't show this error, and how it's shared among the steps is unknown.", "A random 75 early fragments were searched again, about three times as hard and from another seed. In rev-vdW-DF2 that found a state over 0.1 eV lower (3% of a mean formation energy) in 6 of them, by at most 0.8 eV. The larger ones among them had had about 50 to 65 starts on PET-MAD, where later ones have 112."], "first_starts_that_became_something_else_on_PET-MAD": {"AlH(acac)* + H*": 72, "Al(acac)* + 2 H*": 3, "AlH(Hacac)*": 1}, "adsorption_energy_eV": {"reaction": "AlH2(acac)(g) → AlH2(acac)*", "rev-vdW-DF2": -1.41, "r²SCAN+rVV10": -1.91, "optB88-vdW": -1.37, "RPBE": -0.25, "range": "1.66 eV, 134% of their mean size (0.54 eV without RPBE)", "signs": "agree"}, "formation_energy_eV": {"reaction": "Al(solid) + 5 CH4(g) + 2 H2O(g) → AlH2(acac)* + 7.5 H2(g)", "rev-vdW-DF2": 2.83, "r²SCAN+rVV10": 3.02, "optB88-vdW": 2.52, "RPBE": 4.93, "range": "2.41 eV, 72% of their mean size (0.50 eV without RPBE)", "signs": "agree"}, "desorption": {"about": "Whole, by detailed balance with an ideal gas, assuming that every collision sticks with no barrier, on 15 sites a nm². It may react sooner. The adsorbate's atoms vibrate harmonically on a rigid slab, with imaginary modes and those under 50 cm⁻¹ raised to that, which understates the entropy of what is loosely bound.", "°C": [200, 300, 400], "rev-vdW-DF2_zero_point_change_on_adsorbing_eV": -0.03, "free_energy_of_adsorption_at_10_Pa_eV": {"rev-vdW-DF2": [-0.07, 0.2, 0.48], "r²SCAN+rVV10": [-0.57, -0.29, -0.02], "optB88-vdW": [-0.03, 0.24, 0.52]}, "log10_rate_constant_per_s": {"rev-vdW-DF2": [3.1, 5.6, 7.4], "r²SCAN+rVV10": [-2.3, 1.2, 3.6], "optB88-vdW": [3.5, 6.0, 7.7], "range": [5.8, 4.8, 4.1]}, "unbound_at_this_structure_or_too_weakly_bound_for_a_rate_in": ["RPBE"]}, "in_rev-vdW-DF2": {"bonded": "Al to 3 Cu; H to 3 Cu; H to 1 Cu", "bonds_to_the_slab_Å": {"Al1–Cu(s)": [2.4, 2.56, 2.62], "H16–Cu(s)": [1.77, 1.77, 1.81], "H17–Cu(s)": [1.71]}, "own_bonds_Å": {"C2–C6": 1.49, "Al1–O7": 1.82, "C6–O7": 1.3, "C6–C8": 1.4, "C8–C10": 1.4, "C10–C11": 1.49, "Al1–O15": 1.82, "C10–O15": 1.3, "Al1–H16": 2.0, "Al1–H17": 1.7}, "bader_charge_e": 0.29, "bader_charges_e": {"Al1": 2.26, "C2": 0.01, "C6": 0.71, "O7": -1.3, "C8": -0.04, "C10": 0.71, "C11": 0.01, "O15": -1.3}, "work_function_eV": {"clean": 5.02, "with_it": 3.56}, "d_band_centre_of_the_bonded_atoms_when_clean_eV": -2.44, "largest_move_of_a_slab_atom_Å": 0.16, "wavenumbers_cm-1": "29 36 47 55 83 130 137 148 154 181 245 271 361 373 404 427 526 532 611 629 631 698 792 815 930 932 978 990 998 1006 1007 1018 1168 1284 1332 1345 1348 1366 1400 1409 1422 1424 1490 1516 2885 2889 2992 2994 3055 3057 3117", "poses_and_their_eV_above_it_on_the_structures_mesh": [["Al to 3 Cu; H to 3 Cu; H to 1 Cu", 0.0], ["Al to 1 Cu; H to 2 Cu", 0.24], ["Al to 1 Cu; H to 3 Cu", 0.25]], "structure_Å": "Al1 0.00 0.00 2.05; C2 3.38 -0.78 4.06; H3 3.90 -1.00 3.11; H4 4.05 -0.18 4.70; H5 3.15 -1.74 4.54; C6 2.12 -0.06 3.72; O7 1.20 -0.80 3.16; C8 1.96 1.31 3.95; H9 2.78 1.86 4.40; C10 0.77 2.01 3.68; C11 0.63 3.46 3.98; H12 1.43 3.85 4.62; H13 0.65 4.01 3.02; H14 -0.36 3.66 4.43; O15 -0.26 1.46 3.10; H16 1.49 0.81 0.99; H17 -1.40 -0.94 1.79; Cu(s) -1.17 -0.78 0.11; Cu(s) 0.20 1.51 -0.01; Cu(s) 1.48 -0.71 0.01; Cu(s) 2.79 1.52 0.02"}, "doubts": ["Some of these results are doubtful; see the notes after them."], "notes_on_the_results": {"doubts": ["In DFT 2 of its 5 starts didn't stay whole, and the lowest of those became AlH(acac)* + H*, so this minimum may be a high and short-lived one, whose energy is no guide to how strongly the face binds it."]}, "run_times": ["a search for a fragment's poses with the learned potential PET-MAD (81 atoms): 1,017 s on 16 vCPUs (Intel Xeon).", "relaxations with a learned potential, and not DFT (81 atoms): 19 s on one shared H100.", "rev-vdW-DF2 relaxation of a slab, 6 runs (64 to 81 atoms): 33 to 587 s each on 16 vCPUs (AMD EPYC, Intel Xeon).", "rev-vdW-DF2 single point on a slab, with a search for lower electronic states, 3 runs (64 to 81 atoms): 22 to 689 s each on 16 vCPUs (AMD EPYC).", "r²SCAN+rVV10 single point on a slab, with a search for lower electronic states, 2 runs (64 to 81 atoms): 210 to 492 s each on 16 vCPUs (AMD EPYC, Intel Xeon).", "optB88-vdW single point on a slab, with a search for lower electronic states, 2 runs (64 to 81 atoms): 73 to 385 s each on 16 vCPUs (Intel Xeon).", "RPBE single point on a slab, with a search for lower electronic states, 2 runs (64 to 81 atoms): 50 to 51 s each on 16 vCPUs (AMD EPYC).", "rev-vdW-DF2 force constants of an adsorbate by finite differences in the DFT code, 3 runs (81 atoms): 356 to 525 s each on 16 vCPUs (AMD EPYC)."]}